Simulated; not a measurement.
{"formula": "AgCoMnCl6", "space_group": "P-31c", "property": "orbital make-up of the electronic states", "method": {"name": "r²SCAN+U (U = 2.3 eV on Co and 1.7 eV on Mn), with Löwdin's projections of the states", "program": "our DFT code", "known_error": "In our tests on eleven compounds of Cr to Ni, VASP's U, which acts on other orbitals than our DFT code's, gave the d states 1 to 9 points more of the valence edge, in one made the lowest empty state another band's, and moved the d states' centre up by up to 0.4 eV and the anion's p down by up to 0.6 in the five where those were compared, while another choice of orbitals often changes a share by 10 to 60% of itself."}, "notes": ["Our DFT code projects the states on free atoms' orbitals, made orthogonal by Löwdin's method, and our own script averages over energy, so counts and shares are approximate.", "A shell's centre is the mean energy of the middle 80% of its filled states, over all its element's atoms, and its marks are the means around their 10% and 90% points. Its count includes its share of the bonds, so a formally empty shell has one too.", "Energies are from the Fermi level, and states are counted down to −12 eV, or −17 for Cl 3p. A shell may have gaps between its marks, so its centre is a mean and needn't be a level. Weight in a distant band can pull a mark far out, and the centre too.", "The U lowers the filled states of the shell that it acts on and raises the empty ones, so these figures depend on its size.", "Densities of states are of both spins, and are converged to about 5%, except beside narrow peaks and in dips. Those at the Fermi level are averaged over about 0.1 eV, so beside a steep edge they take in its tail.", "The rest of the states lies in shells that aren't named, such as most elements' outer s, or in no orbital, as between the atoms. Most metals' empty p shells aren't projected on, so their neighbours' counts and shares take in part of that weight.", "The remaining notes are on the crystal's structure and ground state.", "r²SCAN+U can choose the wrong magnetic order, or give one to a crystal that really has none."], "caution": "The crystal's structure or ground state is in some doubt; see the notes after the results.", "structure": {"cell": {"a": 6.254, "c": 11.624}, "sites": [["Ag", "2b", 0, 0, 0], ["Co", "2c", "1/3", "2/3", 0.25], ["Mn", "2d", "2/3", "1/3", 0.25], ["Cl", "12i", 0, 0.3493, 0.1323]], "relaxed_in": "r²SCAN+U (U = 2.3 eV on Co and 1.7 eV on Mn)", "starting_structure": "a calculated one from the Alexandria database"}, "values": {"filled_shells": {"Ag 4d": {"electrons_per_atom": 9.7, "centre_eV": -2.56, "lower_mark_eV": -4.1, "upper_mark_eV": -0.9}, "Co 3d": {"electrons_per_atom": 7.2, "centre_eV": -3.57, "lower_mark_eV": -5.4, "upper_mark_eV": -1.2}, "Mn 3d": {"electrons_per_atom": 5.1, "centre_eV": -3.56, "lower_mark_eV": -4.8, "upper_mark_eV": -1.2}, "Cl 3p": {"electrons_per_atom": 5.6, "centre_eV": -2.67, "lower_mark_eV": -4.7, "upper_mark_eV": -0.9}}, "states_at_the_fermi_level_per_eV_per_atom": 0.31, "mean_states_per_eV_per_atom_in_ranges_from_the_fermi_level": {"−1.5 to 0 eV": 0.89, "−0.3 to 0 eV": 0.35, "0 to 0.3 eV": 0.36, "0 to 1.5 eV": 0.074}, "shares_at_the_fermi_level_percent": {"Cl 3p": 61, "Mn 3d": 18, "Ag 4d": 18, "Co 3d": 2, "the rest": 2}, "states_at_the_fermi_level_per_eV_per_atom_of_its_element": {"Ag 4d": 0.5, "Co 3d": 0.045, "Mn 3d": 0.5, "Cl 3p": 0.29}}, "ground_state": {"method": "r²SCAN+U", "program": "our DFT code", "energy_above_hull_meV_per_atom": 26, "magnetic_order": "ferromagnetic", "kind_of_order_is_decided_in_this_method": false}, "notes_on_the_results": {"notes": ["Within 1.5 eV of the Fermi level the density of states, per eV and atom and averaged over about 0.1 eV, is highest (1.66) at −1.05 eV. Within 1.5 eV of the Fermi level it is lowest (0.000) at +1.45 eV.", "The remaining notes are on the crystal's structure and ground state.", "The magnetic order is undecided, since the lowest states are too close to rank with confidence.", "The Co and Mn ions lie on a symmetry axis and, by a rough count from the net moment, may have their d level partly filled, and no run started from a Jahn–Teller distortion that alternates from ion to ion. So r²SCAN+U could have missed a gap that needs such a distortion, or an order of the orbitals or charges.", "The electrons with a U may settle in several states, and this is the lowest that a search found in this cell.", "The crystal comes out as a metal with its U, which suits insulators: a U favours moments, and an order of charges or orbitals that would open a gap can be missed."]}, "run_times": {"this_property": ["Our DFT code, r²SCAN+U single point with density of states (18 atoms, 147 k-points, 864-point k-mesh for the density of states, spin-polarised): 1.8 min on 16 vCPUs (Intel Xeon)."]}}